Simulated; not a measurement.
{"material": "amorphous B₀.₈Ge₀.₂O₁.₃₇N₀.₁₅ on InGaAs₂", "family": "amorphous insulators on silicon, germanium and other cubic channels", "design": {"channel": "InGaAs2", "host": "B", "guest": "Ge", "share": 0.2, "nitrogen": 0.1}, "what": "one periodic stack of amorphous B₀.₈Ge₀.₂O₁.₃₇N₀.₁₅ and InGaAs₂(001), with two interfaces", "formula": "Ga24In24As40B56Ge14N12O106", "method": "A stack is periodic, with two abrupt interfaces on InGaAs₂(001), and has no native oxide, interlayer, hydrogen or fixed charge. Both of the channel's faces end in Ga and In. The insulator has just enough extra anions to take the electrons of the faces' cut bonds. The channel is an unstrained, ordered cell of eight atoms, and not a random alloy. The insulator was melted and quenched between the faces by the learned potential PET-MAD, with every mass set to 25 u, under restraints that keep the channel whole, its back bonds free of anions, the anions apart and the film unpolarised. Then r²SCAN relaxed it for up to about eight steps at one k-point, with the channel's inner planes held, and lined up the two sides by the potentials at their atoms. The insulator's edges are medians over 6 cells of the glass alone, which PET-MAD quenched and r²SCAN relaxed. They are from PBE0 with 1/ε∞ of exact exchange, in one snapshot of PET-MAD's zero-point and 300 K vibrations. The channel's edges are HSE06's at r²SCAN's lattice, with the valence edge raised as spin–orbit coupling raises r²SCAN's. The code is our DFT code, but for the channel's lattice and spin–orbit shift and the glass's ε∞, which are VASP's.", "check_against_measurements": {"summary": "This method failed its check, against internal photoemission from one group on 12 channels and photoemission from seven groups on silicon. Between channels, a change in the insulator's conduction edge over the channel's valence edge was 0.68 eV off (root mean square), where 0.5 was allowed and predicting no change gives 0.70. A change of insulator was 0.69 eV off for electrons, against 0.64, and 0.87 for holes, against 0.92. Without silica, both were about twice as far off as predicting no change. Against internal photoemission, the conduction edges of insulators other than silica lay 0.5 eV too low on silicon, on average, and 0.5 eV too high on germanium. Barriers for holes were 0.7 eV too high on average, and Al₂O₃'s and HfO₂'s on silicon 0.9 to 2.3 eV too high. Nine of the alloy channels weren't compared, SiGe among them. The channel's gap, which the barrier for electrons subtracts, is unchecked, as are the density, the permittivity and the bonds.", "properties": {}}, "caveats": ["The potential feels no long-range field, and it sets where the ions near the interface end up, and so the interface's dipole. Melting eight pairs again in r²SCAN moved their mean barriers by up to 0.7 eV, and the standard errors leave that out.", "A stack has a gap if r²SCAN gives it over 0.3 eV at its one k-point. The others are averaged in, and the mean is unsound if they are the majority.", "By our own rule, a cell is partly crystallised if its cations' strongest Bragg peak is over half a perfect crystal's. Glassy ones have 0.15 to 0.4 of it, and some lie between.", "The hybrid's gaps of these glasses can miss those of real films by about 2 eV either way. Silica's is 9.9 eV against a measured 8.9 (Afanas'ev and Stesmans, 2000)."], "this_stack": {"electron_barrier_ev": null, "hole_barrier_ev": null, "r2scan_gap_at_one_k_point_ev": 0.004}, "mean_of_all_stacks": {"electron_barrier_ev": null, "hole_barrier_ev": null, "percent_with_a_gap": 10.0}, "partly_crystallised": false, "strongest_bragg_peak_of_the_cations": 0.107, "mean_atom_of_the_channel_faces": {"bonds_to_insulator_anions": 2.062, "bonds_to_insulator_cations": 0.188, "bonds_along_the_face": 0.0, "share_with_under_four_bonds": 0.062}, "largest_force_left_ev_angstrom": 0.273, "quench_ps": 13.8, "structure_from_learned_potential": {"lattice_angstrom": [[11.782, 0.0, 0.0], [0.0, 11.782, 0.0], [0.0, 0.0, 35.984]], "sites_fractional": [["Ga", 0.0017, 0.997, 0.399], ["In", 0.2894, 0.2809, 0.4163], ["Ga", 0.9997, 0.5016, 0.4041], ["In", 0.2338, 0.7189, 0.4048], ["Ga", 0.5182, 0.016, 0.4034], ["In", 0.7327, 0.2503, 0.411], ["Ga", 0.5002, 0.5017, 0.4057], ["In", 0.7117, 0.7191, 0.4164], ["As", 0.1225, 0.3682, 0.37], ["As", 0.3809, 0.1316, 0.3685], ["As", 0.1194, 0.8643, 0.3641], ["As", 0.3853, 0.6232, 0.3634], ["As", 0.6147, 0.3721, 0.365], ["As", 0.8745, 0.1316, 0.368], ["As", 0.6214, 0.8689, 0.3682], ["As", 0.8772, 0.6347, 0.37], ["Ga", 0.0007, 0.2528, 0.3289], ["In", 0.2527, 0.0013, 0.3278], ["Ga", 0.9951, 0.7458, 0.3268], ["In", 0.2461, 0.4947, 0.3272], ["Ga", 0.4997, 0.2476, 0.327], ["In", 0.7498, 0.999, 0.3273], ["Ga", 0.4989, 0.7532, 0.3268], ["In", 0.7527, 0.5012, 0.3285], ["As", 0.1151, 0.125, 0.2865], ["As", 0.385, 0.375, 0.2865], ["As", 0.1151, 0.625, 0.2865], ["As", 0.385, 0.875, 0.2865], ["As", 0.6151, 0.125, 0.2865], ["As", 0.885, 0.375, 0.2865], ["As", 0.6151, 0.625, 0.2865], ["As", 0.885, 0.875, 0.2865], ["Ga", 0.0, 0.0, 0.2456], ["In", 0.25, 0.25, 0.2456], ["Ga", 0.0, 0.5, 0.2456], ["In", 0.25, 0.75, 0.2456], ["Ga", 0.5, 0.0, 0.2456], ["In", 0.75, 0.25, 0.2456], ["Ga", 0.5, 0.5, 0.2456], ["In", 0.75, 0.75, 0.2456], ["As", 0.1151, 0.375, 0.2046], ["As", 0.385, 0.125, 0.2046], ["As", 0.1151, 0.875, 0.2046], ["As", 0.385, 0.625, 0.2046], ["As", 0.6151, 0.375, 0.2046], ["As", 0.885, 0.125, 0.2046], ["As", 0.6151, 0.875, 0.2046], ["As", 0.885, 0.625, 0.2046], ["Ga", 0.0, 0.25, 0.1637], ["In", 0.25, 0.0, 0.1637], ["Ga", 0.0, 0.75, 0.1637], ["In", 0.25, 0.5, 0.1637], ["Ga", 0.5, 0.25, 0.1637], ["In", 0.75, 0.0, 0.1637], ["Ga", 0.5, 0.75, 0.1637], ["In", 0.75, 0.5, 0.1637], ["As", 0.1151, 0.125, 0.1228], ["As", 0.385, 0.375, 0.1228], ["As", 0.1151, 0.625, 0.1228], ["As", 0.385, 0.875, 0.1228], ["As", 0.6151, 0.125, 0.1228], ["As", 0.885, 0.375, 0.1228], ["As", 0.6151, 0.625, 0.1228], ["As", 0.885, 0.875, 0.1228], ["Ga", 0.9986, 0.9997, 0.0834], ["In", 0.2536, 0.2557, 0.0781], ["Ga", 0.002, 0.4987, 0.0832], ["In", 0.251, 0.748, 0.0813], ["Ga", 0.5057, 0.9968, 0.0837], ["In", 0.7445, 0.2526, 0.0817], ["Ga", 0.4996, 0.5064, 0.0816], ["In", 0.7472, 0.7515, 0.0798], ["As", 0.1163, 0.3905, 0.0412], ["As", 0.395, 0.1172, 0.045], ["As", 0.1174, 0.881, 0.0418], ["As", 0.3866, 0.632, 0.0375], ["As", 0.6216, 0.3899, 0.0413], ["As", 0.8731, 0.1123, 0.0425], ["As", 0.6299, 0.8935, 0.0374], ["As", 0.8945, 0.6259, 0.0393], ["Ga", 0.9976, 0.2479, 0.0125], ["In", 0.2453, 0.0173, 0.0034], ["Ga", 0.0004, 0.7632, 0.0014], ["In", 0.2738, 0.4858, 0.9945], ["Ga", 0.4835, 0.2708, 0.0073], ["In", 0.784, 0.9916, 0.9853], ["Ga", 0.4681, 0.807, 0.0086], ["In", 0.7806, 0.4868, 0.9988], ["O", 0.3528, 0.9679, 0.8302], ["O", 0.7318, 0.2841, 0.5746], ["O", 0.2609, 0.412, 0.7308], ["O", 0.1725, 0.2167, 0.5762], ["O", 0.3761, 0.2453, 0.729], ["B", 0.8209, 0.0503, 0.6154], ["O", 0.8973, 0.1897, 0.5177], ["O", 0.7409, 0.552, 0.7432], ["O", 0.5515, 0.2334, 0.9632], ["O", 0.4074, 0.6998, 0.738], ["B", 0.1356, 0.7303, 0.7241], ["O", 0.7191, 0.8661, 0.6581], ["O", 0.461, 0.488, 0.8408], ["B", 0.4423, 0.1722, 0.7116], ["B", 0.824, 0.9046, 0.6654], ["B", 0.6346, 0.9793, 0.5976], ["B", 0.0588, 0.6724, 0.924], ["O", 0.9751, 0.8454, 0.5033], ["B", 0.1466, 0.8712, 0.572], ["B", 0.3718, 0.7699, 0.9447], ["O", 0.0853, 0.127, 0.8232], ["O", 0.9572, 0.6114, 0.4662], ["B", 0.6754, 0.6104, 0.873], ["B", 0.8714, 0.5873, 0.8969], ["O", 0.8063, 0.878, 0.8643], ["Ge", 0.4072, 0.6812, 0.6278], ["Ge", 0.2988, 0.1805, 0.4965], ["O", 0.893, 0.3246, 0.9821], ["Ge", 0.329, 0.4414, 0.6433], ["B", 0.224, 0.3152, 0.5869], ["B", 0.2931, 0.8843, 0.8099], ["O", 0.0697, 0.8779, 0.6647], ["B", 0.7179, 0.3568, 0.6666], ["O", 0.1061, 0.0972, 0.417], ["O", 0.066, 0.7832, 0.5715], ["O", 0.761, 0.6278, 0.8988], ["B", 0.3248, 0.7524, 0.7579], ["O", 0.3282, 0.7318, 0.4508], ["B", 0.5147, 0.681, 0.7519], ["O", 0.7467, 0.2438, 0.6563], ["O", 0.9375, 0.0247, 0.8551], ["O", 0.759, 0.7916, 0.466], ["Ge", 0.0761, 0.0162, 0.6424], ["N", 0.1377, 0.9715, 0.5937], ["B", 0.2333, 0.5981, 0.5143], ["O", 0.0474, 0.8043, 0.7259], ["B", 0.2617, 0.3783, 0.8218], ["B", 0.9742, 0.4574, 0.7652], ["N", 0.6987, 0.5588, 0.8373], ["O", 0.5673, 0.6441, 0.8806], ["N", 0.1959, 0.2165, 0.4621], ["O", 0.5218, 0.0034, 0.5961], ["B", 0.5307, 0.1552, 0.4629], ["B", 0.6964, 0.6259, 0.7192], ["O", 0.1014, 0.1554, 0.9879], ["O", 0.3817, 0.7613, 0.5871], ["O", 0.0633, 0.764, 0.9521], ["B", 0.4624, 0.658, 0.8968], ["B", 0.1488, 0.2175, 0.8334], ["B", 0.0024, 0.851, 0.6945], ["Ge", 0.2364, 0.0811, 0.5775], ["O", 0.3492, 0.3381, 0.009], ["Ge", 0.6845, 0.7427, 0.5644], ["O", 0.1372, 0.6541, 0.6956], ["B", 0.4466, 0.0187, 0.8208], ["O", 0.2903, 0.7052, 0.6569], ["O", 0.7388, 0.6424, 0.684], ["B", 0.1085, 0.1375, 0.4524], ["N", 0.3645, 0.5854, 0.8925], ["O", 0.2617, 0.4889, 0.5045], ["O", 0.8853, 0.1037, 0.5895], ["O", 0.5974, 0.2327, 0.7771], ["B", 0.6415, 0.3394, 0.7704], ["B", 0.2621, 0.5987, 0.9218], ["O", 0.2138, 0.7301, 0.7515], ["O", 0.9113, 0.2115, 0.8331], ["B", 0.5783, 0.993, 0.9199], ["N", 0.2944, 0.3951, 0.8607], ["O", 0.3357, 0.3049, 0.5204], ["N", 0.1331, 0.6515, 0.4985], ["B", 0.796, 0.3089, 0.9609], ["O", 0.7025, 0.0694, 0.5416], ["Ge", 0.0276, 0.7286, 0.5277], ["O", 0.4157, 0.1677, 0.4628], ["O", 0.5271, 0.6577, 0.7889], ["B", 0.074, 0.6183, 0.4653], ["O", 0.9967, 0.8591, 0.8898], ["B", 0.3521, 0.8147, 0.4742], ["O", 0.9126, 0.4435, 0.7347], ["B", 0.6391, 0.1685, 0.9557], ["O", 0.3934, 0.4133, 0.4256], ["O", 0.222, 0.4075, 0.5629], ["B", 0.248, 0.3037, 0.8832], ["B", 0.3899, 0.981, 0.9465], ["O", 0.4178, 0.5343, 0.6187], ["B", 0.9768, 0.1154, 0.8375], ["O", 0.2459, 0.4942, 0.9409], ["N", 0.3846, 0.8728, 0.9696], ["O", 0.9468, 0.6369, 0.9212], ["O", 0.2162, 0.276, 0.8092], ["Ge", 0.9556, 0.8832, 0.9347], ["O", 0.881, 0.8393, 0.9782], ["B", 0.4676, 0.103, 0.6047], ["O", 0.8401, 0.4732, 0.4933], ["O", 0.7115, 0.6722, 0.6074], ["O", 0.7556, 0.4168, 0.6943], ["O", 0.6397, 0.3965, 0.6395], ["Ge", 0.8732, 0.8825, 0.4697], ["B", 0.7982, 0.2288, 0.8292], ["O", 0.4966, 0.9364, 0.4458], ["O", 0.2776, 0.3229, 0.62], ["O", 0.3583, 0.8314, 0.7835], ["B", 0.3748, 0.4922, 0.866], ["O", 0.267, 0.4595, 0.7948], ["O", 0.9072, 0.4108, 0.4318], ["B", 0.5194, 0.9024, 0.481], ["Ge", 0.6719, 0.7251, 0.651], ["O", 0.6784, 0.8821, 0.5845], ["Ge", 0.6551, 0.2624, 0.617], ["B", 0.9254, 0.9037, 0.8587], ["B", 0.6195, 0.1513, 0.803], ["B", 0.3429, 0.3503, 0.7148], ["O", 0.7535, 0.199, 0.955], ["O", 0.149, 0.6344, 0.9061], ["O", 0.5975, 0.9493, 0.5045], ["B", 0.2734, 0.3998, 0.5289], ["O", 0.4968, 0.1029, 0.6939], ["O", 0.9302, 0.8873, 0.4252], ["N", 0.5335, 0.0743, 0.812], ["O", 0.6411, 0.9466, 0.893], ["O", 0.6108, 0.5854, 0.4261], ["B", 0.9227, 0.1044, 0.4929], ["N", 0.2761, 0.0589, 0.5279], ["O", 0.0019, 0.0107, 0.9576], ["O", 0.7567, 0.3357, 0.8357], ["B", 0.2518, 0.1499, 0.9288], ["O", 0.7247, 0.1445, 0.8202], ["N", 0.3086, 0.0658, 0.9518], ["B", 0.2137, 0.6258, 0.6695], ["O", 0.5667, 0.4277, 0.7769], ["O", 0.028, 0.1007, 0.4777], ["O", 0.8873, 0.8683, 0.6943], ["O", 0.4653, 0.9898, 0.9175], ["N", 0.244, 0.8549, 0.5464], ["O", 0.59, 0.1509, 0.4951], ["O", 0.2802, 0.9064, 0.4815], ["Ge", 0.825, 0.4684, 0.833], ["O", 0.1361, 0.1262, 0.9244], ["O", 0.7394, 0.4033, 0.9509], ["O", 0.5235, 0.7388, 0.6495], ["O", 0.7458, 0.3517, 0.7565], ["B", 0.9014, 0.5683, 0.498], ["O", 0.9669, 0.8436, 0.8252], ["O", 0.8749, 0.9852, 0.6415], ["B", 0.0747, 0.8517, 0.8202], ["Ge", 0.5684, 0.5327, 0.8107], ["O", 0.7046, 0.0601, 0.6144], ["O", 0.6001, 0.6887, 0.727], ["O", 0.3944, 0.3833, 0.6824], ["Ge", 0.8026, 0.1712, 0.5545], ["O", 0.3521, 0.0982, 0.6068], ["O", 0.118, 0.5937, 0.4305], ["O", 0.842, 0.0245, 0.4834], ["O", 0.5883, 0.1432, 0.4289], ["O", 0.1506, 0.2535, 0.8696], ["O", 0.0912, 0.4548, 0.7616], ["O", 0.299, 0.2439, 0.9125], ["O", 0.2988, 0.6499, 0.5406], ["O", 0.5199, 0.206, 0.6085], ["O", 0.4574, 0.754, 0.9194], ["B", 0.3107, 0.7539, 0.5573], ["B", 0.0768, 0.0983, 0.955], ["B", 0.7556, 0.9251, 0.8933], ["O", 0.2079, 0.5183, 0.6554], ["O", 0.8149, 0.9511, 0.9259], ["B", 0.269, 0.9405, 0.518], ["B", 0.6319, 0.0566, 0.5125], ["O", 0.4533, 0.8157, 0.4948], ["O", 0.9178, 0.6239, 0.531], ["O", 0.6295, 0.049, 0.9511], ["O", 0.2907, 0.6926, 0.9493], ["B", 0.203, 0.4391, 0.7629], ["N", 0.1809, 0.8638, 0.8166], ["B", 0.79, 0.4406, 0.7319], ["O", 0.9036, 0.5038, 0.8735], ["O", 0.7548, 0.3209, 0.4613], ["O", 0.9325, 0.4781, 0.8006], ["B", 0.8345, 0.403, 0.4618]]}, "structure_after_r2scan": {"lattice_angstrom": [[11.782, 0.0, 0.0], [0.0, 11.782, 0.0], [0.0, 0.0, 35.984]], "sites_fractional": [["Ga", 0.0048, 0.997, 0.4003], ["In", 0.2868, 0.2848, 0.416], ["Ga", 0.9945, 0.5049, 0.4069], ["In", 0.2266, 0.7198, 0.4083], ["Ga", 0.5147, 0.0191, 0.4054], ["In", 0.732, 0.2447, 0.4146], ["Ga", 0.502, 0.5039, 0.4077], ["In", 0.7143, 0.7216, 0.4157], ["As", 0.1183, 0.3732, 0.3709], ["As", 0.3811, 0.1341, 0.3689], ["As", 0.1222, 0.8654, 0.3644], ["As", 0.3823, 0.628, 0.3657], ["As", 0.618, 0.3697, 0.3664], ["As", 0.8728, 0.1306, 0.3691], ["As", 0.6184, 0.8725, 0.3688], ["As", 0.8773, 0.6357, 0.3698], ["Ga", 0.9998, 0.2527, 0.3299], ["In", 0.2543, 0.003, 0.3281], ["Ga", 0.9968, 0.7475, 0.3272], ["In", 0.2474, 0.4967, 0.3282], ["Ga", 0.5001, 0.2495, 0.3276], ["In", 0.749, 0.9987, 0.3278], ["Ga", 0.4992, 0.7535, 0.3277], ["In", 0.7526, 0.5013, 0.3289], ["As", 0.1151, 0.125, 0.2865], ["As", 0.385, 0.375, 0.2865], ["As", 0.1151, 0.625, 0.2865], ["As", 0.385, 0.875, 0.2865], ["As", 0.6151, 0.125, 0.2865], ["As", 0.885, 0.375, 0.2865], ["As", 0.6151, 0.625, 0.2865], ["As", 0.885, 0.875, 0.2865], ["Ga", 0.0, 0.0, 0.2456], ["In", 0.25, 0.25, 0.2456], ["Ga", 0.0, 0.5, 0.2456], ["In", 0.25, 0.75, 0.2456], ["Ga", 0.5, 0.0, 0.2456], ["In", 0.75, 0.25, 0.2456], ["Ga", 0.5, 0.5, 0.2456], ["In", 0.75, 0.75, 0.2456], ["As", 0.1151, 0.375, 0.2046], ["As", 0.385, 0.125, 0.2046], ["As", 0.1151, 0.875, 0.2046], ["As", 0.385, 0.625, 0.2046], ["As", 0.6151, 0.375, 0.2046], ["As", 0.885, 0.125, 0.2046], ["As", 0.6151, 0.875, 0.2046], ["As", 0.885, 0.625, 0.2046], ["Ga", 0.0, 0.25, 0.1637], ["In", 0.25, 0.0, 0.1637], ["Ga", 0.0, 0.75, 0.1637], ["In", 0.25, 0.5, 0.1637], ["Ga", 0.5, 0.25, 0.1637], ["In", 0.75, 0.0, 0.1637], ["Ga", 0.5, 0.75, 0.1637], ["In", 0.75, 0.5, 0.1637], ["As", 0.1151, 0.125, 0.1228], ["As", 0.385, 0.375, 0.1228], ["As", 0.1151, 0.625, 0.1228], ["As", 0.385, 0.875, 0.1228], ["As", 0.6151, 0.125, 0.1228], ["As", 0.885, 0.375, 0.1228], ["As", 0.6151, 0.625, 0.1228], ["As", 0.885, 0.875, 0.1228], ["Ga", 0.9976, 0.0011, 0.084], ["In", 0.2598, 0.2593, 0.0746], ["Ga", 0.9976, 0.5016, 0.084], ["In", 0.2527, 0.7465, 0.0818], ["Ga", 0.5069, 0.9949, 0.0836], ["In", 0.7453, 0.252, 0.082], ["Ga", 0.5002, 0.5038, 0.082], ["In", 0.7448, 0.7533, 0.0804], ["As", 0.1058, 0.3874, 0.0426], ["As", 0.3878, 0.1037, 0.0442], ["As", 0.1124, 0.8755, 0.0442], ["As", 0.3864, 0.6274, 0.0384], ["As", 0.6191, 0.3849, 0.0416], ["As", 0.8674, 0.1068, 0.0435], ["As", 0.6273, 0.8919, 0.037], ["As", 0.8863, 0.6221, 0.0407], ["Ga", 0.9881, 0.2446, 0.0139], ["In", 0.2395, 0.9957, 0.002], ["Ga", 0.9936, 0.7585, 0.0049], ["In", 0.2647, 0.4796, 0.9988], ["Ga", 0.4779, 0.2615, 0.0099], ["In", 0.7785, 0.9906, 0.986], ["Ga", 0.4643, 0.8016, 0.0095], ["In", 0.7758, 0.4838, 0.9989], ["O", 0.3663, 0.9481, 0.8443], ["O", 0.7128, 0.2731, 0.5723], ["O", 0.2477, 0.4519, 0.7359], ["O", 0.1516, 0.2334, 0.5761], ["O", 0.3676, 0.2875, 0.7359], ["B", 0.7972, 0.0316, 0.6134], ["O", 0.8922, 0.1879, 0.5198], ["O", 0.7113, 0.5162, 0.7386], ["O", 0.5398, 0.2265, 0.9648], ["O", 0.3844, 0.6929, 0.7444], ["B", 0.1318, 0.7721, 0.7303], ["O", 0.7185, 0.8334, 0.6553], ["O", 0.4534, 0.4685, 0.8465], ["B", 0.4313, 0.2158, 0.7169], ["B", 0.8175, 0.8809, 0.663], ["B", 0.6007, 0.9667, 0.5959], ["B", 0.048, 0.6613, 0.93], ["O", 0.9517, 0.8634, 0.5084], ["B", 0.1253, 0.8875, 0.5719], ["B", 0.3588, 0.7592, 0.9468], ["O", 0.0703, 0.1254, 0.8174], ["O", 0.9397, 0.6247, 0.4669], ["B", 0.6641, 0.6008, 0.8776], ["B", 0.8608, 0.5842, 0.9023], ["O", 0.8117, 0.8771, 0.866], ["Ge", 0.3822, 0.6947, 0.6303], ["Ge", 0.2916, 0.1963, 0.4975], ["O", 0.8815, 0.3231, 0.9844], ["Ge", 0.2875, 0.4634, 0.6462], ["B", 0.1967, 0.3341, 0.5882], ["B", 0.3058, 0.8651, 0.824], ["O", 0.0637, 0.9158, 0.6677], ["B", 0.7261, 0.3288, 0.6675], ["O", 0.1, 0.1061, 0.4175], ["O", 0.0464, 0.7994, 0.5732], ["O", 0.7495, 0.6219, 0.9035], ["B", 0.3187, 0.7591, 0.7662], ["O", 0.3072, 0.7375, 0.4566], ["B", 0.4903, 0.6501, 0.7532], ["O", 0.7453, 0.2188, 0.6519], ["O", 0.9551, 0.0155, 0.8602], ["O", 0.7528, 0.8058, 0.4635], ["Ge", 0.0325, 0.0284, 0.6363], ["N", 0.1209, 0.9898, 0.5934], ["B", 0.2161, 0.6144, 0.5158], ["O", 0.0476, 0.8515, 0.7294], ["B", 0.2323, 0.3901, 0.824], ["B", 0.9623, 0.477, 0.7694], ["N", 0.6874, 0.5498, 0.842], ["O", 0.5552, 0.6283, 0.886], ["N", 0.192, 0.2268, 0.4617], ["O", 0.4936, 0.0108, 0.5936], ["B", 0.5258, 0.1582, 0.4667], ["B", 0.6614, 0.5875, 0.7148], ["O", 0.0971, 0.1576, 0.9904], ["O", 0.3467, 0.7794, 0.5917], ["O", 0.0592, 0.7552, 0.9566], ["B", 0.4488, 0.6461, 0.8996], ["B", 0.1401, 0.2111, 0.8286], ["B", 0.9976, 0.8765, 0.6965], ["Ge", 0.2202, 0.101, 0.5776], ["O", 0.35, 0.3407, 0.0188], ["Ge", 0.6603, 0.7325, 0.56], ["O", 0.1285, 0.688, 0.7043], ["B", 0.4573, 0.0038, 0.8356], ["O", 0.2789, 0.7259, 0.6636], ["O", 0.7042, 0.6079, 0.6797], ["B", 0.105, 0.1466, 0.4529], ["N", 0.3508, 0.5723, 0.8956], ["O", 0.2469, 0.5058, 0.5059], ["O", 0.8639, 0.0934, 0.5902], ["O", 0.6236, 0.1994, 0.7872], ["B", 0.6524, 0.3107, 0.7788], ["B", 0.252, 0.5848, 0.9255], ["O", 0.2074, 0.7784, 0.7584], ["O", 0.9192, 0.209, 0.8482], ["B", 0.5763, 0.9813, 0.9214], ["N", 0.2757, 0.387, 0.862], ["O", 0.3224, 0.3213, 0.5219], ["N", 0.1125, 0.6645, 0.5009], ["B", 0.7855, 0.3047, 0.9624], ["O", 0.7059, 0.048, 0.5395], ["Ge", 0.0064, 0.7417, 0.5295], ["O", 0.4126, 0.1796, 0.4659], ["O", 0.5107, 0.6205, 0.7891], ["B", 0.0569, 0.6295, 0.4673], ["O", 0.9954, 0.845, 0.8942], ["B", 0.3355, 0.8262, 0.4771], ["O", 0.9023, 0.4472, 0.7398], ["B", 0.6287, 0.1634, 0.9571], ["O", 0.3957, 0.4134, 0.4263], ["O", 0.2063, 0.424, 0.5638], ["B", 0.2526, 0.2815, 0.8806], ["B", 0.385, 0.9712, 0.9464], ["O", 0.3808, 0.5482, 0.6202], ["B", 0.9806, 0.1094, 0.8419], ["O", 0.2458, 0.4782, 0.9445], ["N", 0.3742, 0.8641, 0.9709], ["O", 0.9337, 0.6299, 0.9285], ["O", 0.1745, 0.3002, 0.8073], ["Ge", 0.956, 0.8795, 0.9385], ["O", 0.878, 0.8394, 0.9816], ["B", 0.449, 0.1131, 0.6042], ["O", 0.8263, 0.4827, 0.4939], ["O", 0.6868, 0.655, 0.6023], ["O", 0.7776, 0.3684, 0.6968], ["O", 0.6466, 0.3842, 0.6438], ["Ge", 0.8686, 0.8933, 0.4689], ["B", 0.8067, 0.2247, 0.8429], ["O", 0.4775, 0.9309, 0.4446], ["O", 0.2289, 0.346, 0.6242], ["O", 0.3658, 0.8149, 0.7959], ["B", 0.3614, 0.4783, 0.8692], ["O", 0.244, 0.482, 0.8013], ["O", 0.9014, 0.4133, 0.4339], ["B", 0.508, 0.9015, 0.4797], ["Ge", 0.6518, 0.7014, 0.6467], ["O", 0.6248, 0.8632, 0.5831], ["Ge", 0.6465, 0.2585, 0.6166], ["B", 0.9329, 0.8962, 0.8623], ["B", 0.6346, 0.1345, 0.8182], ["B", 0.3229, 0.3846, 0.719], ["O", 0.7432, 0.1949, 0.9578], ["O", 0.1352, 0.6142, 0.9127], ["O", 0.5981, 0.9431, 0.4991], ["B", 0.2587, 0.4159, 0.5299], ["O", 0.4876, 0.1477, 0.6994], ["O", 0.9486, 0.8831, 0.4285], ["N", 0.5444, 0.0638, 0.829], ["O", 0.643, 0.9288, 0.8968], ["O", 0.6119, 0.5894, 0.4271], ["B", 0.9198, 0.1123, 0.492], ["N", 0.2647, 0.0755, 0.5292], ["O", 0.0112, 0.0035, 0.9609], ["O", 0.7624, 0.3318, 0.8421], ["B", 0.25, 0.1436, 0.9291], ["O", 0.7328, 0.1357, 0.8393], ["N", 0.3034, 0.0555, 0.9516], ["B", 0.1965, 0.6534, 0.6764], ["O", 0.5719, 0.3905, 0.7878], ["O", 0.0288, 0.1113, 0.4798], ["O", 0.8831, 0.8585, 0.6929], ["O", 0.4635, 0.9757, 0.9186], ["N", 0.2238, 0.8729, 0.5472], ["O", 0.5822, 0.1458, 0.4994], ["O", 0.2676, 0.9217, 0.4829], ["Ge", 0.8192, 0.4688, 0.8383], ["O", 0.1325, 0.1319, 0.927], ["O", 0.7304, 0.3988, 0.9512], ["O", 0.509, 0.7416, 0.6482], ["O", 0.7498, 0.3305, 0.7609], ["B", 0.8837, 0.5804, 0.4984], ["O", 0.9797, 0.8358, 0.8293], ["O", 0.8604, 0.9645, 0.6376], ["B", 0.089, 0.8345, 0.8302], ["Ge", 0.5604, 0.5088, 0.8158], ["O", 0.6825, 0.0346, 0.613], ["O", 0.5631, 0.6444, 0.724], ["O", 0.3608, 0.4048, 0.6837], ["Ge", 0.7898, 0.1622, 0.5535], ["O", 0.3334, 0.1211, 0.6076], ["O", 0.1057, 0.5993, 0.4336], ["O", 0.8389, 0.0407, 0.4767], ["O", 0.5847, 0.1418, 0.4329], ["O", 0.1766, 0.2083, 0.8645], ["O", 0.0763, 0.501, 0.7644], ["O", 0.3029, 0.2336, 0.9122], ["O", 0.2806, 0.6674, 0.5422], ["O", 0.5085, 0.2105, 0.6103], ["O", 0.4402, 0.7455, 0.9202], ["B", 0.288, 0.77, 0.5595], ["B", 0.0762, 0.0992, 0.9576], ["B", 0.7593, 0.9201, 0.8955], ["O", 0.1757, 0.5487, 0.6611], ["O", 0.819, 0.9525, 0.9276], ["B", 0.2546, 0.9579, 0.5189], ["B", 0.6296, 0.0464, 0.5116], ["O", 0.437, 0.8267, 0.4975], ["O", 0.8966, 0.6366, 0.5316], ["O", 0.6227, 0.0436, 0.9521], ["O", 0.2818, 0.6786, 0.9533], ["B", 0.1863, 0.4753, 0.7676], ["N", 0.1968, 0.8403, 0.8347], ["B", 0.7847, 0.417, 0.7334], ["O", 0.8983, 0.5051, 0.8782], ["O", 0.7489, 0.3235, 0.4638], ["O", 0.921, 0.4921, 0.805], ["B", 0.8263, 0.4085, 0.4635]]}, "definitions": "The barrier for holes is the channel's valence edge less the insulator's, and that for electrons is the insulator's conduction edge less the channel's. By our own rule, the glass's valence edge passes over one filled level for every 20 anions, which in oxides usually puts it 0.2 to 0.7 eV under the highest, and with nitrogen can put it further. Its conduction edge passes over up to as many empty levels that are spread over fewer than ten atoms.", "notes_on_the_results": {"why_null": "Most of this design's stacks have no gap, so charge can cross their interfaces and pin the line-up. The mean barriers are left null, as are those of each stack with no gap."}, "run_times": ["r²SCAN and HSE06 on the channel's crystal in our DFT code (8 atoms): 279 s on 16 vCPUs (AMD EPYC).", "melt, quench and vibrations of the glass with PET-MAD, 6 runs (126 atoms): 2,555 to 2,864 s each on 4 vCPUs (AMD EPYC).", "r²SCAN relaxation of the glass in our DFT code, 6 runs (126 atoms): 350 to 715 s each on 16 vCPUs (AMD EPYC, Intel Xeon).", "levels of the glass in our DFT code, once with HSE06 and twice with dielectric-dependent PBE0, 6 runs (126 atoms): 288 to 702 s each on 16 vCPUs (AMD EPYC, Intel Xeon).", "melt and quench of the insulator on the channel with PET-MAD, 10 runs (276 atoms): 742 to 2,547 s each on 16 vCPUs (AMD EPYC, Intel Xeon).", "r²SCAN relaxation of the stack in our DFT code, 10 runs (276 atoms): 318 to 1,086 s each on 16 vCPUs (AMD EPYC, Intel Xeon)."]}